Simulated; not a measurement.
{"formula": "MoCoB", "space_group": "Pnma", "property": "dilute substitutional solute", "of": {"solute": "Al"}, "method": {"name": "r²SCAN supercell, relaxed in a fixed cell and corrected for its strain", "program": "dft", "known_error": "In pure non-magnetic metals, plain r²SCAN missed 22 measured heats of solution by 0.13 eV on average and up to 0.5, 32 changes of volume by 0.6 Å³ and up to 3.8, with transition metals' the worst, and 18 bindings with a vacancy by 0.07 eV and up to 0.2, and all three heats at saturation were 0.3 to 0.7 eV too high; no compound was checked."}, "notes": ["One atom of Al took the place of one of Mo or Co or B in a supercell of 72 atoms that repeats every 9.3 Å, and the atoms were relaxed in the fixed cell. Each of three unlike sites was calculated.", "The remaining notes are on the crystal's structure and ground state.", "r²SCAN puts the magnetic metals Cr, Fe and Co too low in energy beside many of their compounds, so one that has been made can seem unstable, most of all where that element is among its competing phases."], "structure": {"cell": {"a": 5.708, "b": 3.223, "c": 6.565}, "sites": [["Mo", "4c", 0.027, 0.25, 0.174], ["Co", "4c", 0.143, 0.25, 0.5577], ["B", "4c", 0.2732, 0.25, 0.8755]], "relaxed_in": "r²SCAN", "starting_structure": "a measured one from the Crystallography Open Database"}, "values": {"replaces": "Mo", "heat_of_solution_from_its_element_eV": 0.28, "chemical_potential_of_the_replaced_atom_for_that_heat_from_its_element_eV": -0.58, "heat_of_solution_at_saturation_eV": 1.35, "change_of_volume_Å3_per_solute_atom": -1.0}, "ground_state": {"method": "r²SCAN", "program": "dft", "energy_above_hull_meV_per_atom": 5, "magnetic_order": "none"}, "notes_on_the_results": {"notes": ["Its heat of solution on Mo is 0.28 eV, counted from fcc Al (space group Fm-3m). That is for the growth of the host that favours the solute most, with a chemical potential, counted from the element at 0 K, of −0.58 eV for Mo, in equilibrium with elemental Co, solid Mo₂CoB₂ from the Materials Project and solid CoB from the Materials Project. The heat would be 0.47 eV on Co and 1.04 eV on B, in the growth that favours each. So those differences needn't be site preferences. The Al prefers the site of Mo to that of Co by 0.19 eV where the host is grown poorest in Mo or Co, and the site of Co to that of Mo by 0.39 eV where it is poorest in B. At saturation the heat on Mo is 1.35 eV, with chemical potentials, counted from the elements at 0 K, of −1.07 eV for Al and −0.58 eV for Mo, in equilibrium with elemental Co, solid Mo₂CoB₂ from the Materials Project, solid CoAl from the Materials Project and solid CoB from the Materials Project. The higher the heat at saturation, the less dissolves.", "With the Al on Mo, relaxing moves the nearest atoms: 5 B by 0.01 Å outwards; 6 Co by 0.03 Å inwards on average; 2 Mo by 0.01 Å outwards. The Al ends 0.03 Å off the site, and as nearest neighbours has 5 B at 2.35 to 2.43 Å, 6 Co at 2.54 to 2.62 Å and 2 Mo at 2.85 Å. By the cell's stress and the host's bulk modulus, each atom of Al would shrink the crystal by 1.0 Å³, or 10% of a mean atom's volume. This state has no moments, and no run started with one on the solute.", "On Co the Al would change the volume by +3.5 Å³, and has 4 B at 2.17 to 2.30 Å, 2 Co at 2.40 Å and 2 Mo at 2.60 Å. On B it would change the volume by +9.0 Å³, and has 4 Co at 2.20 to 2.31 Å and 5 Mo at 2.49 Å.", "No site between the atoms was calculated. Each cell was relaxed again after the Al had been pushed 0.3 Å off its place, so that no symmetry could hold it. That gained no more than 0.02 eV. A lower form may still have been missed. Zero-point motion and the entropy of vibrations are left out."]}, "run_times": {"this_property": ["Choice of a supercell: 2 s on 16 vCPUs (AMD EPYC).", "r²SCAN single point, 9 runs: from 48 s (12 atoms, 1,470 k-points) to 9.9 min (72 atoms, 245 k-points) on 16 vCPUs (AMD EPYC), summing to 33 min.", "r²SCAN relaxation in a fixed cell, 9 runs (72 atoms, 24 k-points): from 56 s (4 steps) to 90 s (5 steps) on 16 vCPUs (AMD EPYC), summing to 11 min.", "Together these used 12 vCPU-hours.", "Its runs, timed or not, include those on the perfect crystal, but not any shared ones behind its elements' energies and its competing phases."]}}